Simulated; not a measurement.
{"formula": "Cd2GeO4", "space_group": "Pnma", "property": "spin–orbit splittings at the band edges", "method": {"name": "r²SCAN with spin–orbit coupling", "program": "dft", "known_error": "In our tests on 11 semiconductors with no atom heavier than tellurium, r²SCAN's split-off energies were typically 5% under the measured ones (in Carrier and Wei, arXiv:cond-mat/0403409), while its gaps are usually too narrow, and its spin splittings have had only one test against measurement (Sakano et al., arXiv:1205.3005)."}, "notes": ["The bands, and so the gap, were made self-consistent with spin–orbit coupling, with no atom moved.", "The crystal has an inversion, which with time reversal keeps every level twofold, so no band's spins are split.", "The remaining notes are on the crystal's structure and ground state.", "The gap of an oxide of Zn, Cd, In or tetravalent Sn in r²SCAN is often half the real one."], "values": {"r²SCAN_gap_without_the_coupling_eV": 1.75, "r²SCAN_gap_with_the_coupling_eV": 1.75, "valence_top_at": "Γ", "conduction_bottom_at": "Γ", "valence_spin_splitting_meV": 0, "valence_spin_splitting_coefficient_α_eV_Å": 0, "conduction_spin_splitting_meV": 0, "conduction_spin_splitting_coefficient_α_eV_Å": 0}, "measured": ["Measured: band gap 3.15 eV (powder, photoelectrolysis spectra).", "Measured: band gap 3.15 eV (indirect)."], "structure": {"cell": {"a": 11.179, "b": 6.597, "c": 5.22}, "sites": [["Cd", "4a", 0, 0, 0], ["Cd", "4c", 0.2197, 0.25, 0.4883], ["Ge", "4c", 0.4017, 0.25, 0.933], ["O", "4c", 0.0471, 0.25, 0.7105], ["O", "4c", 0.4038, 0.25, 0.2668], ["O", "8d", 0.1652, 0.539, 0.2801]], "relaxed_in": "r²SCAN", "starting_structure": "a measured one from the Crystallography Open Database"}, "ground_state": {"method": "r²SCAN", "program": "dft", "energy_above_hull_meV_per_atom": 0, "magnetic_order": "none"}, "notes_on_the_results": {"notes": ["Without the coupling, neither edge is a threefold level that lies clear of the other bands, so no split-off energy is given."]}, "run_times": {"this_property": ["r²SCAN+SOC single point with band energies (28 atoms, 24 k-points, with a search for the band edges over many further k-points): 30 s on 16 vCPUs (Intel Xeon)."]}}